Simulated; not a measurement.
{"material": "amorphous La₈₂Zr₁₈ oxide", "nominal_atomic_percent": {"La": 31.66, "O": 61.39, "Zr": 6.95}, "how_its_cells_were_made": "The learned potential PET-MAD-S 1.6 cooled 6 melts of about 101 atoms (starting temperature 3500 to 4000 K) at 77 to 250 K/ps, with its pressure corrected to DFT's, to 45% of their starting temperature, and then to 300 K in a few ps. VASP, in r²SCAN+rVV10 without spin, then relaxed each glass's atoms and volume at 0 K. Springs kept the hot anions from pairing. So fast a quench leaves more disorder than a real glass has, and the composition may really crystallise or unmix.", "cell": "Number 2 of 6. One cell's values scatter about the glass's.", "atoms_in_the_cell": {"La": 32, "O": 62, "Zr": 7}, "structure": {"method": "A learned potential's quench, last relaxed in r²SCAN+rVV10 by our DFT code.", "cubic_cell_side_angstrom": 11.83, "positions_angstrom": {"La": [[3.79, 3.46, 10.98], [5.35, 7.04, 10.92], [2.46, 2.47, 4.89], [3.16, 8.75, 1.43], [0.95, 9.83, 10.78], [5.1, 10.84, 10.68], [8.88, 10.01, 4.94], [7.76, 4.26, 11.02], [8.0, 7.78, 1.2], [10.98, 1.84, 2.81], [6.36, 7.27, 5.27], [7.98, 0.72, 11.79], [2.81, 0.72, 1.4], [8.52, 4.51, 2.57], [2.1, 0.76, 8.67], [7.49, 2.71, 5.71], [5.93, 1.77, 2.81], [3.37, 8.43, 7.98], [10.41, 10.53, 1.81], [5.52, 11.28, 6.09], [11.04, 4.63, 4.98], [4.83, 5.09, 2.37], [1.18, 4.68, 1.77], [1.31, 4.91, 8.11], [6.14, 10.21, 2.52], [9.87, 11.6, 9.04], [7.66, 8.9, 8.75], [11.6, 8.62, 7.66], [0.06, 2.2, 11.13], [10.23, 6.94, 10.67], [2.2, 10.52, 4.5], [2.56, 6.5, 4.87]], "O": [[4.53, 1.23, 4.74], [0.27, 2.85, 8.77], [9.43, 4.99, 9.52], [4.37, 6.49, 6.57], [6.58, 5.79, 0.95], [10.0, 1.53, 7.24], [9.53, 7.52, 8.04], [7.09, 9.31, 6.38], [8.21, 10.37, 1.29], [10.8, 4.91, 7.29], [4.25, 2.71, 1.48], [3.59, 2.93, 8.61], [5.62, 3.57, 7.04], [0.17, 0.13, 9.99], [1.51, 7.35, 6.85], [9.48, 2.14, 10.09], [1.06, 6.99, 0.8], [1.67, 9.91, 8.56], [1.61, 4.48, 5.97], [3.0, 8.21, 10.82], [10.42, 11.79, 4.23], [5.75, 4.84, 9.91], [0.56, 7.02, 9.59], [10.91, 4.11, 2.51], [10.3, 0.75, 0.72], [3.81, 9.68, 5.99], [6.07, 1.99, 10.32], [8.33, 3.74, 7.52], [10.74, 9.01, 3.76], [1.36, 0.42, 6.38], [1.41, 4.46, 11.02], [7.71, 11.02, 9.91], [1.9, 8.4, 3.47], [0.99, 2.38, 1.41], [10.45, 10.65, 6.84], [11.83, 2.4, 4.99], [0.33, 6.22, 3.59], [7.78, 2.77, 1.22], [4.66, 7.02, 3.64], [6.78, 1.04, 7.21], [7.1, 11.6, 4.23], [6.82, 6.39, 7.72], [7.8, 7.55, 10.66], [10.6, 9.44, 9.76], [4.43, 0.16, 8.48], [7.51, 8.45, 3.54], [9.21, 2.98, 4.22], [5.4, 8.9, 9.3], [8.64, 5.83, 5.42], [6.43, 3.88, 3.69], [1.64, 0.69, 3.48], [2.43, 1.6, 10.92], [3.62, 5.75, 0.36], [3.06, 10.75, 11.7], [0.8, 9.79, 1.43], [10.33, 8.21, 1.09], [5.5, 8.84, 0.65], [5.84, 0.17, 0.97], [3.39, 5.95, 9.18], [2.77, 4.45, 3.46], [9.24, 5.58, 0.51], [3.77, 10.57, 2.78]], "Zr": [[5.09, 5.21, 7.98], [2.04, 6.44, 10.89], [8.77, 5.76, 7.41], [10.09, 3.21, 8.46], [11.25, 0.67, 5.93], [5.46, 1.94, 8.45], [0.08, 7.92, 2.55]]}}, "density": {"method": "The volume that VASP's r²SCAN+rVV10 gave after the learned potential's quench.", "known_error": "It was 4% from the measured density (root mean square) in 45 oxide glasses and dense films.", "g_per_cm3": 6.09}, "thermal_conductivity": {"method": "Calculated by the harmonic theory of Allen and Feldman, in r²SCAN+rVV10 without spin, by our plane-wave PAW DFT code. That relaxed the cell's atoms again at its volume, to 0.003 eV/Å, and found its force constants by perturbation theory, at 500 eV and Γ. They were interpolated to 4×4×4 wavevectors, with the long-ranged forces of the Born charges. A mode's diffusivity sums its couplings to the others by the heat flux, and we gave that sum's delta function a Gaussian's standard deviation of 0.82 meV, which is four spacings of the lower half of the modes. The modes have Bose–Einstein statistics, and the structure is frozen at every temperature. Anharmonicity, the long free paths of sound waves, any electrons' heat and a film's interfaces are left out.", "known_error": "It usually reads low, and it failed its check on films. For about 55 bulk oxide glasses at room temperature, it gave a median 0.8 of the measured value, and 0.65 to 1.1 for eight in ten. About a quarter of those were measured as diffusivities, which we multiplied by our own heat capacities. For 19 oxide and nitride films the median was 0.8 too, but that range was 0.5 to 1.6, and it predicted the changes between one laboratory's films no better than assuming none. In–Zn and In–Ga–Zn oxides read 0.45 to 0.75, and no oxide of Hf or Zr could be checked. Other temperatures are nearly unchecked, and the cold values can be much lower still, as Si₃N₄'s was at 100 K.", "cautions": ["Some of these results are doubtful; see the notes after them."], "at_300_k_w_per_m_k": 0.764, "along_x_y_and_z_at_300_k_w_per_m_k": [0.765, 0.77, 0.758], "by_temperature_w_per_m_k": {"100 K": 0.441, "150 K": 0.581, "200 K": 0.67, "250 K": 0.727, "300 K": 0.764, "400 K": 0.807, "500 K": 0.83, "600 K": 0.843}, "notes_on_the_results": {"cautions": ["In this cell, the Bragg reflections are near or over our limit for a glass, so there may be some crystalline order."]}}, "dielectric_response": {"method": "Perturbation theory in r²SCAN+rVV10 by our DFT code, on a shifted 2×2×2 mesh, with the ions' part from the harmonic modes at Γ. One soft mode can dominate that part in a cell.", "known_error": "These weren't themselves checked against measurements. In 356 oxide cells both constants were a median 2% above those of a method in VASP, whose static constant erred by about 25% against measured oxides. That one was 1.6 to 1.8 times too high for five of nine films with much La or Zr, and only 0.4 to 0.6 of the four highest measured constants, those of Nb₂O₅, SrTa₂O₆, LaLuO₃ and a bismuth borate.", "electronic_dielectric_constant": 4.33, "static_dielectric_constant": 29.4, "mean_born_charges_e": {"La": 4.09, "O": -2.65, "Zr": 4.8}}, "notes_on_the_results": {"remarks": ["1 of the 6 melts showed Bragg peaks at first, and ended amorphous only when cooled again, faster."]}, "run_times": ["r²SCAN+rVV10 relaxation, perturbation theory with a field and Allen–Feldman sums in our DFT code (101 atoms): 752 s on 16 vCPUs (AMD EPYC)."]}